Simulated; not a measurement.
{"material": "amorphous SiO₂/largely crystalline HfO₂ with an oxide layer of 75% Sn and 25% Ag", "family": "dipole layers between amorphous silica and largely crystalline hafnia", "design": {"dopant": "Sn", "codopant": "Ag", "share": 25}, "added_cations_1e14_per_cm2": {"Ag": 1.81, "Sn": 5.44}, "method": "Learned potentials made this structure. NEP89 quenched the two films, and PET-MAD relaxed them, and then, with every mass set to 25 u, melted the middle of the stack at 5000 K, held it at 3200 K for 4.5 ps, cooled it to 1400 K in 9 ps and then to 100 K, and relaxed it. r²SCAN at 500 eV (PAW, Γ point, dipole correction) then relaxed it for up to 12 steps, towards 0.12 eV/Å. Atoms tagged 0 stayed where the potentials put them, and those tagged 2 moved as one body. The undoped stacks' and crystalline oxides' values were calculated beforehand in the DFT code, with the same PAW files. A threshold shift is the vacuum step of a blank, which is the same stack with a layer of HfO₂, less this stack's.", "check_against_measurements": "This method missed its check: for six elements, differences between mean shifts were 0.32 V off, where 0.25 was allowed and predicting no change gives 0.44. That supports a large change's direction, and not its size. The other quantities are unchecked. No measured shift was compared for Ag. No measured shift was compared for Sn.", "limits": "There is no silicon channel, gate metal or fixed charge, and the layer was put at the interface by hand. The potentials have no explicit long-range electrostatics. PET-MAD's energies favour large dipoles more than r²SCAN's do, so it probably exaggerates differences between layers. The slab's free faces can set its gap. The melt's height is fixed by an assumed volume for each oxide, which the added thickness mostly repeats.", "note": "This is one small glass. Its step scatters from glass to glass by 0.6 to 1.2 V, depending on the layer, so only the mean of many is a prediction. A state's shares are as the DFT code divides it among the atoms, and another division would give other shares.", "zero_of_the_shifts": "The blank only adds HfO₂ to HfO₂, which should shift nothing, yet its vacuum step lies 0.26 ± 0.05 V from that of the stack with no layer, for an unknown cause. So the zero of these shifts is unsure by about that much, and those from the blank were mostly more negative than the measured ones. This layer's mean shift is negative from the blank and positive from the stack with no layer, so the calculation doesn't show which way it moves a threshold.", "threshold_shift_of_all_cells_V": {"mean": -0.268, "standard_error": 0.071, "cells": 116, "mean_from_the_stack_with_no_layer": 0.018}, "left_out_of_the_mean_because": "the gap was under 0.2 eV", "r2SCAN": {"vacuum_step_hafnia_less_silica_eV": -1.759, "slab_gap_eV": 0.02, "highest_filled_state_shares": {"Si": 0.01, "O": 0.51, "Hf": 0.01, "Ag": 0.44, "Sn": 0.02}, "lowest_empty_state_shares": {"Si": 0.0, "O": 0.63, "Hf": 0.03, "Ag": 0.34, "Sn": 0.0}, "threshold_shift_V": -0.546, "largest_force_left_eV_per_angstrom": 0.043, "dopants": {"Ag": {"effective_coordination_number": 3.5, "oxygen_bond_angstrom": 2.169, "share_of_its_oxygens_on_Si": 0.29, "share_of_its_oxygens_on_Hf": 0.86}, "Sn": {"effective_coordination_number": 4.38, "oxygen_bond_angstrom": 2.044, "share_of_its_oxygens_on_Si": 0.59, "share_of_its_oxygens_on_Hf": 0.36}}, "Si_O_Si_bridges": 37, "oxygens_on_one_Si": 22, "O_O_bonds": 0}, "structure_from_the_learned_potentials": {"cell_angstrom": [10.5, 10.5, 29.0], "elements": "Si O Si Si Si O O Si O O Si O O O O O Si O Si O O O O Si O Si Si O O O O Si O O O Si Si Si O O O Si Si Si Si O Si O O O O O O Si O O Si O O O O O O O O O Si O O Si O O Hf Hf O O O O Hf O Hf O O O O O O O Hf O O O O Hf Hf O O O Hf Hf O O Hf Hf O O O Hf O O O O O O O Hf Hf O Hf O O O O O O O O Hf O Hf O Hf Hf O O Hf O Hf O Hf O Hf Hf O O Ag Sn O O Sn Sn Sn O O O Sn O Sn O O O Ag O O O", "tags": "000101000001100001110101011000110100001110110110101011000011010011101011212221211122111211212222122122212211221122212211112211121211211221221111111111111111111111111", "positions_angstrom": [[4.517, 4.554, 6.053], [3.075, 4.313, 6.746], [4.161, 9.939, 6.07], [8.478, 8.717, 14.819], [8.043, 7.101, 6.136], [4.033, 0.693, 10.173], [4.951, 3.144, 5.397], [3.866, 0.668, 8.551], [1.1, 3.578, 8.413], [8.564, 9.489, 8.502], [5.426, 1.963, 6.414], [9.715, 10.297, 10.744], [1.29, 7.089, 11.573], [9.339, 2.092, 8.141], [1.422, 2.11, 6.306], [8.844, 5.83, 5.539], [1.598, 0.598, 6.887], [2.979, 8.146, 14.167], [3.092, 0.202, 11.432], [8.05, 10.188, 15.357], [9.036, 8.365, 6.198], [3.056, 7.568, 9.609], [6.899, 2.22, 6.979], [1.553, 1.326, 13.689], [2.257, 0.732, 8.365], [4.501, 7.191, 10.328], [9.421, 8.996, 9.828], [7.51, 6.721, 7.634], [4.508, 1.939, 7.768], [8.569, 0.456, 6.245], [1.328, 6.079, 14.56], [7.56, 5.428, 13.182], [5.689, 4.797, 7.16], [2.291, 1.259, 17.841], [2.621, 10.382, 5.851], [6.006, 6.187, 7.932], [9.541, 4.578, 6.255], [8.461, 1.982, 6.76], [5.434, 8.501, 10.571], [5.452, 6.154, 9.453], [8.466, 7.935, 10.564], [9.264, 9.726, 7.034], [2.024, 10.181, 17.577], [10.234, 8.657, 16.999], [1.624, 3.633, 6.86], [2.061, 9.569, 10.962], [1.696, 8.099, 10.371], [5.227, 0.574, 5.599], [6.588, 4.372, 13.969], [0.638, 4.596, 5.996], [8.017, 4.705, 11.785], [5.017, 7.252, 7.212], [6.746, 6.775, 12.746], [3.631, 9.681, 14.154], [9.304, 4.631, 7.888], [4.519, 5.859, 5.062], [5.155, 7.275, 5.585], [0.322, 10.137, 7.079], [9.918, 8.286, 15.459], [4.052, 10.065, 12.596], [6.736, 7.377, 5.201], [8.91, 6.019, 17.712], [4.384, 8.617, 5.164], [4.37, 9.854, 7.71], [8.68, 8.826, 13.202], [10.308, 3.747, 12.846], [9.133, 3.539, 11.789], [8.979, 3.137, 5.738], [3.04, 6.568, 18.006], [10.008, 3.449, 8.774], [8.318, 2.161, 12.197], [9.786, 3.462, 10.329], [3.716, 2.874, 22.418], [1.864, 7.35, 19.599], [8.959, 1.463, 21.932], [3.718, 1.501, 23.892], [1.969, 3.991, 22.115], [7.376, 7.663, 15.347], [0.217, 2.877, 22.413], [7.2, 2.854, 20.328], [5.414, 8.756, 19.396], [6.452, 5.292, 16.625], [5.465, 1.463, 21.932], [3.714, 6.761, 23.863], [2.885, 9.151, 16.656], [0.111, 8.169, 20.289], [3.75, 7.951, 20.277], [1.971, 9.248, 22.104], [4.638, 5.264, 17.621], [8.876, 8.65, 17.884], [7.217, 4.322, 23.936], [3.778, 5.972, 15.743], [3.713, 4.319, 23.938], [0.22, 8.131, 22.384], [5.465, 5.469, 23.502], [8.965, 3.988, 22.121], [2.082, 9.627, 19.118], [3.722, 9.557, 23.922], [8.97, 0.207, 23.51], [8.98, 9.381, 19.8], [5.464, 3.989, 22.126], [0.219, 4.322, 23.93], [7.219, 8.128, 22.388], [5.517, 1.966, 19.467], [0.216, 6.761, 23.856], [5.462, 6.716, 21.91], [3.604, 2.303, 20.27], [6.758, 3.399, 15.795], [5.474, 9.246, 22.107], [1.969, 6.721, 21.906], [5.0, 9.717, 14.977], [6.302, 1.71, 14.705], [7.214, 1.503, 23.893], [0.221, 9.559, 23.922], [0.219, 1.502, 23.883], [9.021, 1.984, 19.758], [3.721, 8.129, 22.385], [7.214, 6.762, 23.864], [10.221, 4.451, 14.69], [1.073, 4.505, 16.449], [8.731, 3.504, 15.574], [4.877, 0.101, 19.264], [8.961, 6.718, 21.906], [7.223, 9.558, 23.927], [5.122, 3.89, 18.89], [6.197, 9.013, 17.47], [2.516, 0.306, 14.538], [1.968, 5.469, 23.494], [5.762, 6.78, 18.549], [7.214, 2.875, 22.419], [1.483, 2.712, 14.555], [7.322, 7.077, 17.268], [8.966, 5.469, 23.496], [9.293, 3.238, 18.309], [0.981, 5.564, 19.51], [5.472, 0.207, 23.511], [1.972, 1.465, 21.93], [10.401, 4.825, 18.091], [8.969, 9.246, 22.104], [1.972, 0.207, 23.508], [0.446, 2.696, 20.309], [1.851, 1.263, 19.836], [2.335, 7.276, 16.15], [3.245, 4.578, 13.332], [4.137, 6.573, 11.764], [5.282, 6.798, 14.402], [7.013, 8.462, 11.749], [0.773, 7.512, 17.519], [0.069, 0.707, 13.603], [6.285, 0.135, 16.205], [6.058, 1.919, 12.648], [2.531, 6.384, 12.922], [7.026, 10.437, 12.177], [8.892, 5.768, 14.038], [7.774, 0.441, 19.418], [9.029, 0.276, 12.504], [6.304, 1.808, 17.342], [2.841, 4.09, 15.196], [0.364, 8.297, 9.44], [10.341, 0.364, 19.756], [0.47, 10.08, 17.031], [6.554, 5.296, 20.256], [2.26, 1.397, 12.188], [7.214, 8.365, 20.261], [4.387, 3.572, 16.284]]}, "structure_after_r2SCAN": {"cell_angstrom": [10.5, 10.5, 29.0], "elements": "Si O Si Si Si O O Si O O Si O O O O O Si O Si O O O O Si O Si Si O O O O Si O O O Si Si Si O O O Si Si Si Si O Si O O O O O O Si O O Si O O O O O O O O O Si O O Si O O Hf Hf O O O O Hf O Hf O O O O O O O Hf O O O O Hf Hf O O O Hf Hf O O Hf Hf O O O Hf O O O O O O O Hf Hf O Hf O O O O O O O O Hf O Hf O Hf Hf O O Hf O Hf O Hf O Hf Hf O O Ag Sn O O Sn Sn Sn O O O Sn O Sn O O O Ag O O O", "tags": "000101000001100001110101011000110100001110110110101011000011010011101011212221211122111211212222122122212211221122212211112211121211211221221111111111111111111111111", "positions_angstrom": [[4.517, 4.554, 6.053], [3.075, 4.313, 6.746], [4.161, 9.939, 6.07], [8.619, 8.764, 14.877], [8.043, 7.101, 6.136], [4.081, 0.685, 10.166], [4.951, 3.144, 5.397], [3.866, 0.668, 8.551], [1.1, 3.578, 8.413], [8.564, 9.489, 8.502], [5.426, 1.963, 6.414], [9.754, 10.356, 10.718], [1.339, 7.107, 11.587], [9.339, 2.092, 8.141], [1.422, 2.11, 6.306], [8.844, 5.83, 5.539], [1.598, 0.598, 6.887], [3.182, 8.183, 14.181], [3.186, 0.214, 11.448], [8.187, 10.219, 15.452], [9.036, 8.365, 6.198], [3.115, 7.607, 9.647], [6.899, 2.22, 6.979], [1.68, 1.343, 13.684], [2.257, 0.732, 8.365], [4.562, 7.219, 10.342], [9.469, 9.038, 9.814], [7.51, 6.721, 7.634], [4.508, 1.939, 7.768], [8.569, 0.456, 6.245], [1.429, 6.223, 14.585], [7.736, 5.5, 13.211], [5.689, 4.797, 7.16], [2.498, 1.285, 17.92], [2.621, 10.382, 5.851], [6.006, 6.187, 7.932], [9.541, 4.578, 6.255], [8.461, 1.982, 6.76], [5.508, 8.522, 10.592], [5.477, 6.168, 9.467], [8.545, 7.978, 10.603], [9.264, 9.726, 7.034], [2.208, 10.216, 17.635], [10.417, 8.69, 17.048], [1.624, 3.633, 6.86], [2.131, 9.574, 11.05], [1.749, 8.134, 10.393], [5.227, 0.574, 5.599], [6.759, 4.495, 14.069], [0.638, 4.596, 5.996], [8.122, 4.729, 11.834], [5.017, 7.252, 7.212], [6.875, 6.836, 12.799], [3.792, 9.737, 14.162], [9.304, 4.631, 7.888], [4.519, 5.859, 5.062], [5.155, 7.275, 5.585], [0.322, 10.137, 7.079], [10.074, 8.375, 15.506], [4.192, 10.11, 12.6], [6.736, 7.377, 5.201], [9.181, 5.998, 17.57], [4.384, 8.617, 5.164], [4.37, 9.854, 7.71], [8.787, 8.882, 13.26], [10.445, 3.824, 12.835], [9.237, 3.558, 11.82], [8.979, 3.137, 5.738], [3.339, 6.705, 17.984], [10.008, 3.449, 8.774], [8.44, 2.193, 12.305], [9.803, 3.439, 10.336], [4.01, 2.887, 22.497], [2.134, 7.409, 19.638], [9.253, 1.476, 22.012], [4.012, 1.515, 23.971], [2.263, 4.005, 22.195], [7.551, 7.677, 15.426], [0.511, 2.89, 22.492], [7.451, 2.848, 20.413], [5.688, 8.79, 19.494], [6.612, 5.335, 16.658], [5.758, 1.476, 22.011], [4.008, 6.774, 23.942], [3.036, 9.242, 16.628], [0.395, 8.181, 20.36], [4.05, 7.926, 20.36], [2.265, 9.261, 22.183], [4.798, 5.314, 17.564], [9.091, 8.615, 17.982], [7.51, 4.335, 24.016], [3.951, 5.99, 15.72], [4.007, 4.332, 24.017], [0.513, 8.145, 22.463], [5.758, 5.483, 23.581], [9.259, 4.002, 22.2], [2.361, 9.605, 19.145], [4.016, 9.571, 24.001], [9.263, 0.22, 23.589], [9.266, 9.402, 19.889], [5.758, 4.003, 22.205], [0.512, 4.335, 24.01], [7.513, 8.141, 22.467], [5.807, 1.957, 19.536], [0.509, 6.775, 23.935], [5.756, 6.73, 21.989], [3.918, 2.367, 20.332], [7.042, 3.444, 15.829], [5.768, 9.259, 22.186], [2.262, 6.734, 21.985], [5.167, 9.799, 14.986], [6.494, 1.783, 14.777], [7.508, 1.517, 23.973], [0.514, 9.572, 24.001], [0.512, 1.516, 23.962], [9.296, 2.014, 19.836], [4.014, 8.142, 22.465], [7.508, 6.775, 23.944], [10.419, 4.563, 14.658], [1.306, 4.538, 16.44], [8.962, 3.571, 15.571], [5.14, 0.121, 19.412], [9.254, 6.731, 21.986], [7.517, 9.572, 24.006], [5.417, 3.996, 18.947], [6.354, 8.986, 17.548], [2.657, 0.343, 14.536], [2.262, 5.483, 23.574], [6.024, 6.701, 18.735], [7.508, 2.888, 22.498], [1.622, 2.737, 14.542], [7.575, 7.066, 17.319], [9.26, 5.482, 23.576], [9.553, 3.255, 18.363], [1.292, 5.611, 19.458], [5.765, 0.22, 23.59], [2.266, 1.478, 22.01], [10.662, 4.833, 18.093], [9.263, 9.26, 22.184], [2.266, 0.221, 23.587], [0.736, 2.74, 20.373], [2.112, 1.309, 19.922], [2.528, 7.364, 16.146], [3.34, 4.651, 13.4], [4.222, 6.618, 11.806], [5.349, 6.589, 14.267], [7.084, 8.521, 11.751], [0.995, 7.551, 17.51], [0.196, 0.728, 13.606], [6.43, 0.16, 16.258], [6.19, 1.894, 12.687], [2.596, 6.45, 12.93], [7.127, 10.482, 12.218], [9.073, 5.859, 14.032], [8.066, 0.462, 19.45], [9.158, 0.292, 12.51], [6.466, 1.829, 17.423], [2.977, 4.06, 15.238], [0.425, 8.351, 9.462], [10.637, 0.388, 19.874], [0.631, 10.121, 17.153], [5.864, 5.358, 20.403], [2.376, 1.431, 12.19], [7.482, 8.399, 20.351], [4.459, 3.588, 16.429]]}, "run_times": ["melt and quench of 2 cells with the learned potential PET-MAD, 64 runs (165 atoms): 2,189 to 5,012 s each on 4 vCPUs (AMD EPYC, Intel Xeon).", "r²SCAN relaxation, 127 runs (165 atoms): 136 to 1,533 s each on 16 vCPUs (AMD EPYC, Intel Xeon).", "HSE06 single point, 4 runs (165 atoms): 758 to 1,166 s each on 16 vCPUs (Intel Xeon)."]}